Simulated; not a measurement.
{"formula": "C9H7AgBF4N7", "space_group": "P2_1/m", "property": "surface energy and band edges", "of": {"face": "(1 0 1)", "termination": "2 F, with F at 0.21 Å, B at 0.54 Å, 4 H at 0.78 Å and 4 C at 1.08 Å beneath it as cut"}, "method": {"name": "r²SCAN+rVV10 on a slab, with HSE06 for the band edges that are marked so", "program": "dft", "known_error": "In our tests on ten faces, ionisation energies were on average 0.4 eV off in HSE06 and 0.8 in r²SCAN, and up to 1.1 and 1.7 too low (MgO), and seven faces' affinities 0.3 and 0.4 eV off on average, and up to 0.9 and 1.2; the surface energy is untested."}, "notes": ["Layers, chains or molecules can stay where the learned potential left them, with forces under the limit, so the outer atoms' moves are unsure.", "The cut isn't flat, but goes round some atoms.", "The cut breaks only long contacts, 4.4 Ag–C (2.95 to 3.08 Å) per nm², for the two new faces together.", "The slab is bare and stoichiometric. A learned potential (PET-OMat) chose its cut and starting positions, from which r²SCAN+rVV10 relaxed it, with its middle held. A reconstruction may have been missed.", "The remaining notes are on the crystal's structure and ground state.", "r²SCAN+rVV10 puts Cu's and Ag's filled d levels too high, so such a compound's gap is typically 0.6 to 1.1 eV too narrow, and can close."], "values": {"surface_energy_J_per_m2": 0.2, "ionisation_energy_eV": 5.96, "electron_affinity_eV": 4.01, "ionisation_energy_hse06_eV": 6.85, "electron_affinity_hse06_eV": 3.66, "gap_at_face_eV": 1.95, "tensile_surface_stress_averaged_over_directions_N_per_m": 0.0, "outer_atoms_move_out_from_slab_middle_A": {"F": -0.34}}, "structure": {"cell": {"a": 5.572, "b": 14.155, "c": 7.602, "beta": 92.92}, "sites": [["Ag", "2a", 0, 0, 0], ["B", "2e", 0.0495, 0.25, 0.4301], ["C", "2e", 0.0365, 0.25, 0.9752], ["C", "4f", 0.3313, 0.1717, 0.8508], ["C", "4f", 0.3304, 0.0181, 0.3132], ["C", "4f", 0.3587, 0.5768, 0.2865], ["C", "4f", 0.4673, 0.5608, 0.759], ["N", "2e", 0.4478, 0.25, 0.8111], ["N", "4f", 0.1274, 0.1667, 0.9343], ["N", "4f", 0.3255, 0.0028, 0.8278], ["N", "4f", 0.4339, 0.0875, 0.7999], ["H", "2e", 0.8749, 0.25, 0.0483], ["H", "4f", 0.1907, 0.0529, 0.3819], ["H", "4f", 0.2542, 0.6366, 0.3246], ["H", "4f", 0.4184, 0.6346, 0.7592], ["F", "2e", 0.2371, 0.25, 0.3154], ["F", "2e", 0.8272, 0.25, 0.3342], ["F", "4f", 0.0639, 0.1692, 0.5377]], "relaxed_in": "r²SCAN+rVV10", "starting_structure": "a measured one from the Crystallography Open Database", "slab": {"atoms": 290, "thickness_A": 21.9, "surface_cell": {"a": 9.65, "b": 14.15, "gamma": 90.0}}}, "ground_state": {"method": "r²SCAN+rVV10", "program": "dft", "energy_above_hull_meV_per_atom": 246, "magnetic_order": "none"}, "run_times": {"this_property": ["The learned potential PET-OMat, first guess at the structure, which DFT may not use (58 atoms): 29 s on 4 vCPUs (AMD EPYC).", "The learned potential PET-OMat, screening and relaxations of candidate slabs, 5 runs: from 9 s (at most 128 atoms) to 13 min (at most 200 atoms, 9 faces) on 16 vCPUs, summing to 38 min.", "r²SCAN+rVV10 relaxation in a fixed cell, 6 runs (cell with vacuum): from 75 s (174 atoms, 4 k-points, 10 steps) to 14 min (232 atoms, 6 k-points, 19 steps) on 16 vCPUs, summing to 30 min.", "r²SCAN+rVV10 single point, 12 runs: from 21 s (58 atoms, 30 k-points) to 2.7 min (290 atoms, 6 k-points, cell with vacuum) on 16 vCPUs (Intel Xeon), summing to 14 min.", "r²SCAN+rVV10 single point with band energies, 5 runs: from 15 s (58 atoms, 16 k-points, bands at 1 k-point) to 6.1 min (290 atoms, 6 k-points, bands at 12 k-points, cell with vacuum) on 16 vCPUs (Intel Xeon), summing to 13 min.", "HSE06 single point (58 atoms, 16 k-points): 31 s on 32 vCPUs (Intel Xeon).", "HSE06 single point, 3 runs (cell with vacuum): from 1.9 min (116 atoms, 3 k-points) to 3.9 min (174 atoms, 2 k-points) on 16 vCPUs (Intel Xeon), summing to 9.7 min.", "Together these used 28 vCPU-hours.", "These runs were for 3 cuts of its faces together."]}}